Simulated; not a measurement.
{"formula": "Pb3Ho2Sn3S12", "space_group": "Pmc2_1", "property": "elastic stiffness", "method": {"name": "r²SCAN, from the stresses under strains of about 1% with the atoms relaxed, at 0 K", "program": "our DFT code", "known_error": "In our tests of r²SCAN on semiconductors and insulators without moments, the bulk modulus was typically 6% from the measured one (167 crystals), and the shear modulus 4%, mostly too high (57)."}, "notes": ["The constants are the independent ones, in Voigt's notation, with x along a and y in the plane of a and b.", "The first three moduli are a polycrystal's, as Hill's means of Reuss's and Voigt's bounds, and they give the sound speeds and the Debye temperature. The hydrostatic bulk modulus is a single crystal's, in the limit of zero pressure. The minimum conductivity is Cahill's estimate of what vibrations alone would carry in the same solid fully disordered, at high temperature, and isn't the crystal's.", "An elastically stable crystal can still have unstable vibrations.", "With 4f held in the core, any softening from those electrons' order or their response to a strain is left out. In our tests on 19 such crystals of trivalent lanthanides, eight of them elements, the bulk modulus was typically 4% from the measured one.", "The values leave out spin–orbit coupling.", "The remaining notes are on the crystal's structure and ground state.", "Ho is calculated as trivalent, with its 4f electrons held in the core, so their moment and levels are left out. Its PAW file is pslibrary's, regenerated with an added f projector that was set by agreement with VASP.", "The ground state's values with spin–orbit coupling are our DFT code's without it, plus the changes that VASP finds in r²SCAN, since our DFT code can't add it with our PAW files that hold 4f electrons in the core."], "caution": "The crystal's structure or ground state is in some doubt; see the notes after the results.", "values": {"bulk_modulus_GPa": 56.0, "shear_modulus_GPa": 32.3, "young_modulus_GPa": 81.3, "poisson_ratio": 0.26, "elastically_stable": true, "elastic_constants_GPa": {"C11": 108, "C12": 35.8, "C13": 34.8, "C22": 90.4, "C23": 36.5, "C33": 92.9, "C44": 30.4, "C55": 32.2, "C66": 38.7}, "density_g_per_cm3": 6.1, "hydrostatic_bulk_modulus_GPa": 55.8, "bulk_modulus_bounds_GPa": [55.8, 56.1], "shear_modulus_bounds_GPa": [32.1, 32.5], "universal_anisotropy_index": 0.07, "bulk_over_shear_modulus": 1.73, "young_moduli_along_x_y_z_GPa": [88.1, 70.9, 73.7], "linear_compressibilities_along_x_y_z_per_TPa": [5.09, 6.5, 6.3], "longitudinal_sound_speed_km_per_s": 4.03, "transverse_sound_speed_km_per_s": 2.3, "mean_sound_speed_km_per_s": 2.56, "debye_temperature_K": 268, "minimum_lattice_thermal_conductivity_W_per_m_K": 0.59}, "measured": ["Measured on Ho2Pb3Sn3S12 (orthorhombic): density 6.222 g/cm³ (calculated from X-ray cell)."], "structure": {"cell": {"a": 3.909, "b": 20.335, "c": 11.601}, "sites": [["Pb", "2a", 0, 0.0839, 0], ["Pb", "2a", 0, 0.2621, 0.1929], ["Pb", "2a", 0, 0.378, 0.5593], ["Ho", "2a", 0, 0.1069, 0.6182], ["Ho", "2a", 0, 0.4117, 0.933], ["Sn", "2b", 0.5, 0.0899, 0.3117], ["Sn", "2b", 0.5, 0.2495, 0.792], ["Sn", "2b", 0.5, 0.4294, 0.2814], ["S", "2a", 0, 0.0184, 0.2286], ["S", "2a", 0, 0.1597, 0.393], ["S", "2a", 0, 0.2434, 0.6406], ["S", "2a", 0, 0.2612, 0.936], ["S", "2a", 0, 0.4961, 0.2277], ["S", "2b", 0.5, 0.033, 0.5057], ["S", "2b", 0.5, 0.1252, 0.783], ["S", "2b", 0.5, 0.1585, 0.1302], ["S", "2b", 0.5, 0.3255, 0.3868], ["S", "2b", 0.5, 0.3634, 0.0938], ["S", "2b", 0.5, 0.3726, 0.7713], ["S", "2b", 0.5, 0.4915, 0.4709]], "relaxed_in": "r²SCAN", "starting_structure": "a calculated one from the Materials Project"}, "ground_state": {"method": "r²SCAN", "program": "our DFT code", "energy_above_hull_meV_per_atom": 8, "magnetic_order_without_4f_moments": "none"}, "notes_on_the_results": {"notes": ["The remaining notes are on the crystal's structure and ground state.", "Spin–orbit coupling narrows the gap in r²SCAN little, if at all. In our tests on such compounds of Pb, Bi or Po, that gap was typically 20 to 30% narrower than HSE06's, which may itself be too wide."]}, "run_times": {"this_property": ["Our DFT code, r²SCAN relaxation in a fixed cell for the elastic constants, 7 runs (40 atoms, 20 k-points): from 28 s (3 steps) to 3.3 min (7 steps) on 16 vCPUs, summing to 14 min."]}}